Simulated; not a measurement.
{"formula": "NaTaBr6", "space_group": "R-3", "property": "electric field gradients and quadrupole couplings", "method": {"name": "r²SCAN+rVV10", "program": "dft", "known_error": "In our tests on 74 crystals, 83 quadrupole couplings of various elements lay typically 10% from the measured ones, and within 25% four times in five, though small ones can be far off."}, "notes": ["The gradients are for atoms at rest. Vzz is the tensor's principal value of largest size. A coupling is the size of eQVzz/h, for the isotope's tabulated quadrupole moment Q (Stone, IAEA, INDC(NDS)-0833, 2021).", "Spin–orbit coupling is left out, which can move the gradients at and beside Ta. In our tests it moved some heavy elements' by next to nothing, and Bi's in Bi₂Se₃ by over half.", "The remaining notes are on the crystal's structure and ground state.", "The gap of a halide in r²SCAN+rVV10 is typically 25 to 35% too narrow, by our tests.", "With spin–orbit coupling a gap in r²SCAN+rVV10 is usually too narrow, so it needn't be nearer the real one than the gap without."], "values": {"sites": {"Na": {"Vzz_1e21_V_per_m2": -0.044, "asymmetry": 0.0, "isotope": "23Na", "quadrupole_coupling_size_MHz": 0.11, "highest_NQR_line_MHz": 0.055}, "Ta": {"Vzz_1e21_V_per_m2": -0.122, "asymmetry": 0.0, "isotope": "181Ta", "quadrupole_coupling_size_MHz": 9.35, "highest_NQR_line_MHz": 2.0}, "Br": {"Vzz_1e21_V_per_m2": 20.9, "asymmetry": 0.09, "Vzz_axis": "towards a neighbouring Ta", "isotope": "79Br", "quadrupole_coupling_size_MHz": 156, "highest_NQR_line_MHz": 78.1}}}, "structure": {"cell": {"a": 6.683, "c": 18.479}, "sites": [["Na", "3a", 0, 0, 0], ["Ta", "3b", 0, 0, 0.5], ["Br", "18f", 0.0246, 0.3206, 0.4222]], "relaxed_in": "r²SCAN+rVV10", "starting_structure": "a calculated one from the Alexandria database"}, "ground_state": {"method": "r²SCAN+rVV10", "program": "dft", "energy_above_hull_meV_per_atom": 23, "magnetic_order": "none"}, "notes_on_the_results": {"notes": ["Among the atoms of Br, Vzz lies along 3 different directions.", "By Löwdin's projections, Br's p orbital along the axis of Vzz holds 1.66 electrons, and the two across it 1.84 each on average. These counts move charge from anions to cations, so they compare only between sites with like neighbours, and to about 0.03 electron. In our tests an imbalance of under 0.2 electron followed the gradient poorly."]}, "run_times": {"this_property": ["r²SCAN+rVV10 single point with electric field gradients (8 atoms, 196 k-points): 20 s on 4 vCPUs (Intel Xeon).", "r²SCAN+rVV10 single point (8 atoms, 196 k-points): 33 s on 4 vCPUs (Intel Xeon).", "Together these used 3.5 vCPU-minutes."]}}